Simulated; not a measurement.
{"material": "amorphous SiO₂/largely crystalline HfO₂ with an oxide layer of 75% Sr and 25% Mo", "family": "dipole layers between amorphous silica and largely crystalline hafnia", "design": {"dopant": "Sr", "codopant": "Mo", "share": 25}, "added_cations_1e14_per_cm2": {"Mo": 1.81, "Sr": 5.44}, "method": "Learned potentials made this structure. NEP89 quenched the two films, and PET-MAD relaxed them, and then, with every mass set to 25 u, melted the middle of the stack at 5000 K, held it at 3200 K for 4.5 ps, cooled it to 1400 K in 9 ps and then to 100 K, and relaxed it. r²SCAN at 500 eV (PAW, Γ point, dipole correction) then relaxed it for up to 12 steps, towards 0.12 eV/Å. Atoms tagged 0 stayed where the potentials put them, and those tagged 2 moved as one body. The undoped stacks' and crystalline oxides' values were calculated beforehand in the DFT code, with the same PAW files. A threshold shift is the vacuum step of a blank, which is the same stack with a layer of HfO₂, less this stack's.", "check_against_measurements": "This method missed its check: for six elements, differences between mean shifts were 0.32 V off, where 0.25 was allowed and predicting no change gives 0.44. That supports a large change's direction, and not its size. The other quantities are unchecked. No measured shift was compared for Mo. Measured with Sr alone, in other stacks: the most negative of five caps of unknown dose (Kirsch et al., Applied Physics Letters, 2008), whose shifts were 0.25 to 0.6 V in size (Sivasubramani et al., VLSI Symposium 2007).", "limits": "There is no silicon channel, gate metal or fixed charge, and the layer was put at the interface by hand. The potentials have no explicit long-range electrostatics. PET-MAD's energies favour large dipoles more than r²SCAN's do, so it probably exaggerates differences between layers. The slab's free faces can set its gap. The melt's height is fixed by an assumed volume for each oxide, which the added thickness mostly repeats.", "note": "This is one small glass. Its step scatters from glass to glass by 0.6 to 1.2 V, depending on the layer, so only the mean of many is a prediction. A state's shares are as the DFT code divides it among the atoms, and another division would give other shares.", "zero_of_the_shifts": "The blank only adds HfO₂ to HfO₂, which should shift nothing, yet its vacuum step lies 0.26 ± 0.05 V from that of the stack with no layer, for an unknown cause. So the zero of these shifts is unsure by about that much, and those from the blank were mostly more negative than the measured ones.", "threshold_shift_of_all_cells_V": {"mean": -0.851, "standard_error": 0.081, "cells": 127, "mean_from_the_stack_with_no_layer": -0.588}, "r2SCAN": {"vacuum_step_hafnia_less_silica_eV": -0.361, "slab_gap_eV": 2.277, "highest_filled_state_shares": {"O": 0.95, "Si": 0.0, "Hf": 0.05, "Sr": 0.0, "Mo": 0.0}, "lowest_empty_state_shares": {"O": 0.43, "Si": 0.01, "Hf": 0.01, "Sr": 0.01, "Mo": 0.55}, "threshold_shift_V": -1.319, "largest_force_left_eV_per_angstrom": 0.223, "dopants": {"Mo": {"effective_coordination_number": 4.09, "oxygen_bond_angstrom": 1.785, "share_of_its_oxygens_on_Si": 0.11, "share_of_its_oxygens_on_Hf": 0.44}, "Sr": {"effective_coordination_number": 4.84, "oxygen_bond_angstrom": 2.499, "share_of_its_oxygens_on_Si": 0.52, "share_of_its_oxygens_on_Hf": 0.38}}, "Si_O_Si_bridges": 43, "oxygens_on_one_Si": 10, "O_O_bonds": 0}, "structure_from_the_learned_potentials": {"cell_angstrom": [10.5, 10.5, 30.0], "elements": "O O Si O O Si O Si Si O O O Si O O O O O O O O O O Si O O O O O Si Si O Si Si O O O O Si O O O O Si Si O Si Si Si O O Si Si O Si O O O Si O O O Si O Si O O Si O O O Si O O Hf O O O Hf O Hf O O O O O O Hf O O Hf O O O O O Hf O Hf O Hf O Hf O Hf Hf O Hf Hf Hf O Hf O O Hf O O Hf O Hf O Hf O O O O O O O O Hf Hf O Hf O O O O Hf O Hf O O O Sr Sr Sr Mo O Sr O Sr O O O O Sr O Mo O O O O O", "tags": "10111001000001111011110001100110010111100010001010000010110100100001101012122121121112211211112112221122221222212121212211221221111211122221121211111111111111111111", "positions_angstrom": [[7.204, 7.582, 11.974], [4.267, 9.809, 9.082], [2.28, 1.214, 12.191], [9.63, 4.149, 16.802], [0.7, 1.82, 12.224], [1.011, 0.326, 7.035], [6.202, 9.382, 7.161], [7.148, 0.137, 12.198], [4.406, 6.244, 7.503], [1.91, 1.123, 5.933], [3.037, 5.492, 7.894], [6.726, 3.792, 5.474], [10.164, 8.204, 6.922], [1.121, 6.431, 10.248], [8.155, 9.782, 11.198], [2.266, 10.232, 12.912], [8.802, 3.161, 11.808], [7.624, 4.59, 7.892], [2.272, 8.919, 10.646], [7.82, 0.339, 13.616], [3.26, 2.176, 12.969], [2.657, 0.961, 10.6], [8.337, 10.475, 8.152], [10.288, 6.881, 9.463], [7.386, 8.302, 9.2], [1.906, 3.982, 9.656], [5.772, 9.733, 12.362], [5.408, 3.419, 7.755], [9.9, 5.67, 8.457], [1.678, 8.848, 12.199], [5.917, 8.156, 12.847], [10.489, 1.35, 7.74], [3.357, 1.663, 6.46], [1.685, 5.049, 10.85], [8.288, 2.269, 6.82], [0.586, 4.459, 11.906], [3.04, 5.368, 11.666], [4.738, 7.247, 12.261], [7.981, 8.241, 10.691], [9.252, 4.658, 5.97], [2.946, 2.609, 7.741], [0.332, 9.541, 6.309], [2.352, 7.599, 13.068], [2.288, 4.052, 8.069], [7.985, 3.82, 6.502], [8.599, 2.178, 9.456], [7.721, 2.665, 10.702], [4.647, 9.438, 7.541], [2.753, 10.124, 9.664], [0.233, 6.815, 6.287], [1.908, 10.267, 8.259], [6.268, 4.406, 8.745], [8.918, 1.454, 8.058], [4.84, 5.424, 6.138], [10.318, 3.139, 12.402], [10.433, 8.205, 8.536], [0.128, 8.723, 12.3], [6.648, 3.819, 10.22], [7.622, 9.087, 7.815], [9.176, 7.164, 10.586], [4.16, 0.255, 6.688], [5.475, 5.844, 8.712], [5.344, 2.613, 16.99], [4.175, 7.852, 7.294], [10.364, 5.351, 6.925], [8.543, 8.26, 6.762], [1.026, 4.237, 7.068], [3.461, 6.438, 12.839], [6.197, 8.083, 14.423], [4.233, 2.712, 5.544], [6.791, 1.554, 11.439], [5.255, 3.833, 6.159], [8.357, 6.031, 18.708], [6.692, 0.763, 24.466], [7.032, 2.524, 20.357], [6.695, 4.262, 24.476], [1.441, 0.761, 24.466], [8.106, 0.803, 20.675], [2.736, 9.503, 24.097], [8.464, 2.486, 18.812], [7.004, 6.014, 20.384], [9.462, 2.51, 22.707], [5.59, 0.871, 20.765], [0.743, 5.816, 15.128], [5.604, 4.212, 20.805], [9.134, 7.762, 24.519], [6.74, 6.009, 22.514], [4.314, 4.324, 19.184], [5.692, 6.003, 18.854], [6.737, 9.512, 22.509], [1.74, 6.022, 20.386], [0.362, 0.695, 20.831], [2.878, 7.754, 20.555], [8.135, 7.717, 20.626], [6.741, 2.519, 22.512], [0.45, 2.589, 18.993], [9.643, 4.248, 19.171], [1.489, 6.007, 22.514], [2.739, 2.506, 24.1], [6.693, 7.764, 24.468], [7.045, 9.507, 20.393], [8.148, 4.271, 20.583], [7.988, 9.509, 24.093], [4.209, 9.505, 22.707], [0.075, 0.76, 22.993], [7.989, 2.508, 24.097], [8.512, 9.529, 18.933], [7.989, 6.009, 24.099], [2.738, 6.004, 24.102], [0.074, 7.759, 22.993], [3.882, 7.756, 24.524], [4.325, 0.695, 19.138], [3.887, 4.255, 24.526], [3.319, 2.518, 19.011], [5.323, 7.757, 22.996], [0.335, 7.756, 20.83], [4.211, 6.007, 22.714], [9.619, 0.826, 19.235], [1.44, 7.756, 24.469], [0.078, 4.26, 22.997], [2.867, 0.706, 20.639], [1.795, 9.477, 20.376], [9.133, 0.757, 24.518], [9.46, 9.511, 22.701], [5.613, 7.74, 20.819], [3.881, 0.751, 24.52], [1.491, 2.516, 22.513], [5.713, 9.515, 18.897], [0.322, 4.317, 20.866], [3.2, 9.545, 18.785], [4.386, 7.811, 19.058], [5.328, 4.259, 23.001], [2.863, 4.316, 20.666], [1.827, 2.518, 20.428], [1.863, 9.007, 16.284], [4.214, 2.509, 22.713], [1.487, 9.508, 22.51], [9.137, 4.258, 24.52], [5.323, 0.757, 22.994], [10.124, 0.654, 17.219], [9.583, 7.703, 19.173], [1.444, 4.259, 24.475], [0.516, 9.364, 18.771], [9.461, 6.01, 22.71], [4.933, 3.464, 13.695], [8.586, 1.516, 15.497], [4.207, 9.61, 15.642], [9.836, 4.839, 15.214], [10.08, 9.913, 15.102], [2.894, 6.03, 16.368], [4.55, 7.681, 17.016], [6.68, 6.638, 16.644], [4.442, 4.003, 16.99], [3.85, 5.6, 14.149], [5.852, 2.658, 18.609], [8.463, 5.864, 14.846], [8.973, 8.318, 13.767], [3.144, 5.981, 18.782], [0.211, 9.442, 16.678], [9.967, 3.362, 14.048], [6.387, 2.69, 15.759], [9.7, 7.955, 16.949], [4.598, 1.142, 17.01], [0.393, 5.98, 18.862]]}, "structure_after_r2SCAN": {"cell_angstrom": [10.5, 10.5, 30.0], "elements": "O O Si O O Si O Si Si O O O Si O O O O O O O O O O Si O O O O O Si Si O Si Si O O O O Si O O O O Si Si O Si Si Si O O Si Si O Si O O O Si O O O Si O Si O O Si O O O Si O O Hf O O O Hf O Hf O O O O O O Hf O O Hf O O O O O Hf O Hf O Hf O Hf O Hf Hf O Hf Hf Hf O Hf O O Hf O O Hf O Hf O Hf O O O O O O O O Hf Hf O Hf O O O O Hf O Hf O O O Sr Sr Sr Mo O Sr O Sr O O O O Sr O Mo O O O O O", "tags": "10111001000001111011110001100110010111100010001010000010110100100001101012122121121112211211112112221122221222212121212211221221111211122221121211111111111111111111", "positions_angstrom": [[7.141, 7.508, 11.858], [4.267, 9.809, 9.082], [2.194, 1.271, 12.094], [9.747, 4.544, 16.48], [0.622, 1.861, 12.041], [1.011, 0.326, 7.035], [6.202, 9.382, 7.161], [6.988, 0.089, 12.084], [4.406, 6.244, 7.503], [1.91, 1.123, 5.933], [3.037, 5.492, 7.894], [6.726, 3.792, 5.474], [10.164, 8.204, 6.922], [1.16, 6.458, 10.197], [8.146, 9.745, 11.244], [2.138, 10.315, 12.832], [8.664, 3.08, 11.826], [7.624, 4.59, 7.892], [2.204, 8.958, 10.624], [7.439, 0.313, 13.581], [3.148, 2.232, 12.897], [2.658, 0.999, 10.534], [8.337, 10.475, 8.152], [10.288, 6.881, 9.463], [7.386, 8.302, 9.2], [1.943, 3.987, 9.661], [5.632, 9.664, 12.021], [5.408, 3.419, 7.755], [9.9, 5.67, 8.457], [1.589, 8.905, 12.169], [5.793, 8.115, 12.561], [10.489, 1.35, 7.74], [3.357, 1.663, 6.46], [1.621, 5.054, 10.83], [8.288, 2.269, 6.82], [0.375, 4.492, 11.714], [2.876, 5.308, 11.825], [4.65, 7.158, 11.964], [7.999, 8.217, 10.68], [9.252, 4.658, 5.97], [2.946, 2.609, 7.741], [0.332, 9.541, 6.309], [2.392, 7.748, 13.051], [2.288, 4.052, 8.069], [7.985, 3.82, 6.502], [8.599, 2.178, 9.456], [7.648, 2.618, 10.662], [4.647, 9.438, 7.541], [2.751, 10.135, 9.655], [0.233, 6.815, 6.287], [1.908, 10.267, 8.259], [6.268, 4.406, 8.745], [8.918, 1.454, 8.058], [4.84, 5.424, 6.138], [10.22, 3.148, 12.295], [10.433, 8.205, 8.536], [0.059, 8.645, 12.304], [6.612, 3.812, 10.212], [7.622, 9.087, 7.815], [9.179, 7.132, 10.576], [4.16, 0.255, 6.688], [5.475, 5.844, 8.712], [5.448, 2.977, 16.573], [4.175, 7.852, 7.294], [10.364, 5.351, 6.925], [8.543, 8.26, 6.762], [1.026, 4.237, 7.068], [3.411, 6.527, 12.804], [6.011, 8.141, 14.132], [4.233, 2.712, 5.544], [6.69, 1.475, 11.264], [5.255, 3.833, 6.159], [8.568, 6.382, 18.329], [6.844, 1.153, 23.976], [7.182, 2.903, 19.894], [6.847, 4.652, 23.986], [1.593, 1.151, 23.977], [8.265, 1.183, 20.194], [2.888, 9.893, 23.608], [8.598, 2.877, 18.332], [7.153, 6.406, 19.887], [9.614, 2.901, 22.217], [5.742, 1.241, 20.286], [0.527, 6.141, 14.529], [5.748, 4.597, 20.318], [9.286, 8.153, 24.029], [6.892, 6.399, 22.024], [4.43, 4.707, 18.734], [5.822, 6.37, 18.348], [6.889, 9.902, 22.019], [1.875, 6.412, 19.908], [0.521, 1.068, 20.348], [3.027, 8.145, 20.08], [8.277, 8.136, 20.121], [6.893, 2.909, 22.022], [0.59, 2.968, 18.542], [9.763, 4.643, 18.729], [1.641, 6.397, 22.024], [2.891, 2.896, 23.61], [6.845, 8.154, 23.978], [7.186, 9.899, 19.888], [8.281, 4.636, 20.142], [8.14, 9.899, 23.603], [4.361, 9.895, 22.217], [0.227, 1.15, 22.503], [8.141, 2.899, 23.607], [8.644, 9.94, 18.398], [8.141, 6.4, 23.61], [2.89, 6.394, 23.612], [0.226, 8.15, 22.504], [4.034, 8.147, 24.035], [4.459, 1.062, 18.684], [4.039, 4.645, 24.036], [3.457, 2.886, 18.545], [5.475, 8.147, 22.507], [0.472, 8.141, 20.318], [4.363, 6.397, 22.224], [9.77, 1.229, 18.771], [1.592, 8.146, 23.98], [0.23, 4.65, 22.507], [3.024, 1.083, 20.184], [1.93, 9.865, 19.891], [9.285, 1.147, 24.028], [9.612, 9.901, 22.211], [5.774, 8.124, 20.325], [4.033, 1.142, 24.03], [1.643, 2.906, 22.023], [5.838, 9.902, 18.392], [0.469, 4.753, 20.375], [3.321, 9.936, 18.317], [4.519, 8.189, 18.59], [5.48, 4.649, 22.511], [2.998, 4.692, 20.206], [1.978, 2.89, 19.954], [1.972, 9.507, 15.749], [4.366, 2.899, 22.223], [1.639, 9.898, 22.021], [9.289, 4.648, 24.03], [5.475, 1.147, 22.505], [10.273, 1.106, 16.74], [9.711, 8.099, 18.669], [1.596, 4.649, 23.985], [0.651, 9.766, 18.263], [9.613, 6.4, 22.22], [4.757, 3.669, 13.454], [8.457, 1.721, 15.235], [4.363, 9.945, 15.197], [9.726, 5.063, 14.837], [10.06, 10.319, 14.645], [2.311, 6.867, 16.169], [4.415, 8.032, 16.572], [5.92, 6.334, 15.82], [4.562, 4.356, 16.591], [3.89, 5.855, 14.177], [5.992, 2.982, 18.154], [8.235, 5.92, 14.497], [8.84, 8.439, 13.841], [3.273, 6.356, 18.338], [0.32, 9.908, 16.191], [9.957, 3.421, 13.92], [6.462, 3.144, 15.321], [9.933, 8.325, 16.427], [4.734, 1.507, 16.529], [0.607, 6.401, 18.293]]}, "run_times": ["melt and quench of 2 cells with the learned potential PET-MAD, 64 runs (164 atoms): 2,013 to 4,847 s each on 4 vCPUs (AMD EPYC, Intel Xeon).", "r²SCAN relaxation, 128 runs (164 atoms): 104 to 1,006 s each on 16 vCPUs (AMD EPYC, Intel Xeon).", "HSE06 single point, 4 runs (164 atoms): 482 to 941 s each on 16 vCPUs (AMD EPYC, Intel Xeon)."]}